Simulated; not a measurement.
{"property": "XPS core-level shifts at a defect", "host": "bixbyite In₂O₃", "formula": "In2O3", "space_group": "Ia-3", "defect": "Ga on a site of In next to Ti on a site of In", "symbol": "Ga_In–Ti_In(+1)", "charge": 1, "series": ["Core-level shifts of Ga in bixbyite In₂O₃", "Core-level shifts of Ti in bixbyite In₂O₃", "Core-level shifts of the host's atoms around a guest on a site of In next to Ti on a site of In in bixbyite In₂O₃"], "method": "Every value is calculated by DFT, and not measured, in the plane-wave PAW program VASP 6.6.1. The cell has 160 sites, on a lattice from r²SCAN in our DFT code, with one mean-value k-point, a cutoff of 410 eV, a finer grid for the density than usual and the PAW files Ga_d_GW, In_d, O and Ti_sv. The start is the lowest state of this charge in an earlier search of many sites, shapes and spins, in r²SCAN and HSE06. Its relaxation is in the meta-GGA r²SCAN, as a closed shell. That state's bonds, charges and core levels are used to choose at most three atoms, within 5.5 Å of the defect. On that structure, r²SCAN, the screened hybrid HSE06 and the GGA PBEsol give each one's binding energy as the difference of two total energies (ΔSCF), without and with a whole core hole. Its electron leaves the cell, the valence electrons relax, and the atoms and the other core electrons are held. The hole has no spin, and there is no spin–orbit coupling. Such an energy holds a constant of the PAW file, so only its shift is given, from a reference in the same supercell. Our own code aligns each cell with the perfect one by its far atoms' core levels, and takes out the potential of a charged defect's images, as Kumagai and Oba's point charges (Phys. Rev. B 89, 195205) in the crystal's calculated static permittivity. Bader charges are from critic2, with the smooth valence density summed in the whole density's basins, so they can differ from all-electron ones. The warm-ups start from neutral atoms' density, which in a charged cell draws a harmless warning from VASP's mixer (BRMIX).", "definitions": "A positive shift is to a higher binding energy. It's that between two peaks of one sample, with one Fermi level, in the limit of few defects. A defect that moves the Fermi level also moves all the peaks together, which isn't counted. A charged defect's own potential is counted, with no screening by free carriers or by a nearby defect of the other sign. The initial-state part is from the Kohn–Sham core level in the ground state, and the screening part is the rest, which is negative where the electrons screen the hole better than at the reference. The final state is the one that an SCF with a closed shell reached, and there are no satellites, widths or intensities. Few atoms lie beside a dilute defect, so a shift doesn't show that its peak could be seen. A small v is a vacancy.", "lab_check": "This method missed its lab check, whose mark was a mean miss of 25%. On 36 shifts of a host's atom with one or two known bonds changed, r²SCAN's mean miss was 0.63 eV, or 56% of the measured shifts' mean size (59% in HSE06 and 52% in PBEsol). Of the 34 that were measured at 0.3 eV or more, it gave 33 the right sign and 1 almost no shift, but it gave the smaller shift of Si–H in silicon the wrong sign. All are lines of O, C, Si, Ge or As, so no metal's line was checked, and none was measured at a lone defect in a bulk crystal. They are of the same bond at a surface, at an interface or in a film, where its strain, screening and charge differ. Our shift was too large in 13 of the 14 where our defect was charged (mostly O–H), and too small in 15 of the 22 where it was neutral. On 6 shifts between two forms of a guest, mostly in heavily doped or implanted samples, r²SCAN's mean miss was 2.55 eV (89%), with every sign right. Most of that miss is from two shifts in SiO₂ between forms of opposite charge, which it made about 2.5 times too large.", "known_error": "In our tests in r²SCAN, a cell about twice as large moved 35 shifts at 16 charged defects by a mean 0.02 eV (1.5% of their mean size) and at most 0.08, and 12 shifts at 6 neutral ones by a mean 0.04 eV (6%) and at most 0.15, at a deep defect in silicon. A cutoff of 600 eV with harder PAW files for the light elements moved 20 shifts by a mean 0.01 eV (0.7%). Like atoms' core levels in the perfect cells differ by up to 0.04 eV, and mostly by under 0.01, so a shift of under 0.1 eV means little. Searching 61 defects again, with three times the random moves, found a lower state at 7 of their 183 stable charges (4%).", "lines": [{"line": "Ga 2p", "atom": "Ga1", "which": "the defect's own Ga", "neighbours_in_r²SCAN": "5 O at 1.97 to 2.06 Å", "Bader_charge_in_r²SCAN_e": 1.93, "against": "the line of Ga_In(0) in the same crystal", "shift_eV": {"r²SCAN": 0.53, "HSE06": 0.55, "PBEsol": 0.51}, "agreement_between_methods": "The three methods agree on the sign. They span 0.04 eV, or 8% of their mean size.", "parts_in_r²SCAN_eV": {"initial_state": 0.56, "screening": -0.03}, "alignment_and_images_included_in_r²SCAN_eV": 0.23, "reference_sites_in_r²SCAN": [{"neighbours": "6 O at 2.05 Å", "Bader_charge_e": 1.96}]}, {"line": "Ti 2p", "atom": "Ti2", "which": "the defect's own Ti", "neighbours_in_r²SCAN": "6 O at 1.86 to 2.17 Å", "Bader_charge_in_r²SCAN_e": 2.31, "against": "the line of Ti_In(+1) in the same crystal", "shift_eV": {"r²SCAN": -0.15, "HSE06": -0.18, "PBEsol": -0.13}, "agreement_between_methods": "The three methods agree on the sign. They span 0.05 eV, or 33% of their mean size.", "parts_in_r²SCAN_eV": {"initial_state": -0.21, "screening": 0.06}, "alignment_and_images_included_in_r²SCAN_eV": -0.08, "reference_sites_in_r²SCAN": [{"neighbours": "6 O at 1.94 to 2.16 Å", "Bader_charge_e": 2.32}]}, {"line": "O 1s", "atom": "O3", "which": "the O whose bonds the defect changes most, or one of several such, which is on or near a site of its own, 1.9 Å from the nearest part of the defect", "neighbours_in_r²SCAN": "1 Ti at 1.86 Å and 2 In at 2.21 to 2.26 Å", "Bader_charge_in_r²SCAN_e": -1.22, "against": "the line of O in the perfect crystal", "shift_eV": {"r²SCAN": 0.12, "HSE06": 0.12, "PBEsol": 0.1}, "agreement_between_methods": "The three methods don't settle the sign, as at least one is within 0.1 eV of zero. They span 0.02 eV, or 18% of their mean size.", "parts_in_r²SCAN_eV": {"initial_state": 0.28, "screening": -0.16}, "alignment_and_images_included_in_r²SCAN_eV": 0.16, "reference_sites_in_r²SCAN": [{"neighbours": "4 In at 2.13 to 2.23 Å", "Bader_charge_e": -1.29}]}], "structure_in_r²SCAN": {"shape": "One Ga lies on a 6-fold site of In, with 5 O at 1.97 to 2.06 Å. One Ti lies on a 6-fold site of In, with 6 O at 1.86 to 2.17 Å. Those two atoms are 4.04 Å apart. The site of In that holds Ga is of kind 2 of 2, which has 6 O at 2.13 to 2.23 Å in the perfect crystal. The site of In that holds Ti is of kind 2 of 2, which has 6 O at 2.13 to 2.23 Å in the perfect crystal.", "largest_force_eV_per_Å": 0.04, "triplet_above_the_closed_shell_at_this_structure_and_k_point_eV": 2.34, "nearest_and_most_shifted_atoms": {"columns": "atom, x, y and z (Å from the defect's middle), Bader charge (e), and initial-state shift (eV; Ga 2p, In 3d, O 1s and Ti 2p) from its own site in the perfect crystal, or for one of the defect's own atoms from its reference", "rows": ["Ga1 -0.133 -1.499 -1.347 +1.93 +0.56", "Ti2 0.134 1.499 1.348 +2.31 -0.21", "O3 -0.901 0.150 0.585 -1.22 +0.28", "O4 1.179 0.089 2.221 -1.27 +0.45", "O5 1.266 -2.263 -0.197 -1.29 +0.36", "O6 1.284 -0.500 -2.281 -1.29 +0.30", "O7 -0.864 -2.690 -2.735 -1.29 +0.36", "O8 1.565 2.144 0.120 -1.27 +0.44", "O9 -1.270 2.184 2.586 -1.27 +0.45", "O10 -1.328 -0.094 -2.209 -1.28 +0.49", "O11 -1.357 -2.596 -0.114 -1.28 +0.44", "O12 -0.992 2.722 -0.019 -1.29 +0.25", "O13 1.308 2.701 2.714 -1.29 +0.20", "In14 -2.375 -1.380 -3.702 +1.94 +0.34", "In15 -2.366 -3.886 -1.534 +1.93 +0.33", "In16 0.144 0.789 -3.689 +1.93 +0.34", "In17 2.642 -1.323 1.285 +1.95 +0.39", "In18 2.639 1.131 -1.519 +1.94 +0.41", "O19 1.260 2.336 -2.706 -1.28 +0.44"]}, "references": {"Ga_In(0)": "One Ga lies on a 6-fold site of In, with 6 O at 2.05 Å. The site of In that holds Ga is of kind 1 of 2, which has 6 O at 2.18 Å in the perfect crystal.", "Ti_In(+1)": "One Ti lies on a 6-fold site of In, with 6 O at 1.94 to 2.16 Å. The site of In that holds Ti is of kind 2 of 2, which has 6 O at 2.13 to 2.23 Å in the perfect crystal."}, "primitive_cell_Å": ["5.0785 5.0785 5.0785", "5.0785 -5.0785 -5.0785", "-5.0785 5.0785 -5.0785"], "supercell_matrix": [[-1, 1, 0], [-1, -1, -2], [-1, -2, -1]], "nearest_image_Å": 14.4}, "run_times": ["r²SCAN relaxation in VASP, with core levels and a triplet's single point, 3 runs (160 atoms): 1,139 to 2,066 s each on 16 vCPUs (AMD EPYC).", "r²SCAN relaxation of the perfect cell in VASP, with core levels (160 atoms): 517 s on 16 vCPUs (AMD EPYC).", "r²SCAN single point in VASP, and its Bader charges in critic2, 4 runs (160 atoms): 512 to 1,333 s each on 16 vCPUs (AMD EPYC, Intel Xeon).", "r²SCAN single points without a core hole and with each, in VASP, from a semilocal warm-up, 4 runs (160 atoms): 1,145 to 2,248 s each on 16 vCPUs (AMD EPYC, Intel Xeon).", "HSE06 single point without a core hole, in VASP, from a semilocal warm-up, 4 runs (160 atoms): 2,086 to 5,035 s each on 16 vCPUs (AMD EPYC).", "HSE06 single point with a core hole, in VASP, from a semilocal warm-up, 6 runs (160 atoms): 1,771 to 17,862 s each on 16 vCPUs (AMD EPYC, Intel Xeon).", "PBEsol single points without a core hole and with each, in VASP, from a semilocal warm-up, 4 runs (160 atoms): 456 to 1,757 s each on 16 vCPUs (AMD EPYC, Intel Xeon).", "PBEsol single point without a core hole, in VASP, from a semilocal warm-up (160 atoms): 293 s on 16 vCPUs (Intel Xeon)."]}